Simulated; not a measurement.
{"formula": "Ni2MnS4", "space_group": "Imma", "property": "a calculation that gave no result", "of": {"calculation": "magnetocrystalline anisotropy", "settings": {"functional": "r2SCAN", "self-consistent": false}}, "method": {"name": "magnetocrystalline anisotropy, for the crystal as relaxed in r²SCAN", "program": "dft"}, "notes": ["The remaining notes are on the crystal's structure and ground state.", "Without a U, r²SCAN can turn an insulating sulfide or selenide with moments into a metal, as r²SCAN did GaV₄S₈ in our tests, though most such metals had no gap in HSE06 either.", "r²SCAN can give a metal moments that are too large, or that the real one lacks, and can choose the wrong order."], "structure": {"cell": {"a": 6.762, "b": 6.843, "c": 9.62}, "sites": [["Ni", "4a", 0, 0, 0], ["Ni", "4e", 0, 0.25, 0.6251], ["Mn", "4c", 0.25, 0.25, 0.25], ["S", "8h", 0, 0.0092, 0.2423], ["S", "8i", 0.2339, 0.25, 0.0038]], "relaxed_in": "r²SCAN", "starting_structure": "a calculated one from the Alexandria database"}, "ground_state": {"method": "r²SCAN", "program": "dft", "energy_above_hull_meV_per_atom": 16, "magnetic_order": "ferrimagnetic"}, "notes_on_the_results": {"notes": ["The anisotropy is not settled, since the spins' response to spin–orbit coupling comes out unstable. An unstable response may be the method's fault, or the calculated collinear order may be no minimum."]}, "run_times": {"this_calculation": ["r²SCAN single point with force-theorem magnetic anisotropy, stopped by an error, 3 runs (14 atoms, 192 k-points, spin-polarised): 38 s to 2.2 min each on 16 vCPUs (AMD EPYC), summing to 3.8 min."]}}